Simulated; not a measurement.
{"formula": "CaSbF5", "space_group": "Cc", "property": "infrared spectrum", "method": {"name": "r²SCAN, from the harmonic vibrations at Γ and the Born charges", "program": "dft", "known_error": "In our tests of r²SCAN on 200 measured infrared and Raman lines of 41 crystals, half of the frequencies were within 1.6% and nine in ten within 7%, soft ones worst, but no intensity was compared with a measurement."}, "notes": ["By symmetry, the optical modes are 19A′ + 20A″, seen in both Raman and infrared spectra.", "The lines are at their harmonic, transverse frequencies. Stability away from Γ wasn't calculated. Only some are described one by one, mostly the strongest. Intensities are areas, averaged over directions and for a mole of the formula as it's written. A relative one has the largest as 100. Brackets give the direction of the field that is absorbed. Only the main shares of the kinetic energy are given. A line with no motion named may still stretch bonds.", "The values leave out spin–orbit coupling.", "The remaining notes are on the crystal's structure and ground state.", "The gap of a halide in r²SCAN is typically 25 to 35% too narrow, by our tests."], "structure": {"cell": {"a": 8.474, "b": 6.853, "c": 8.443, "beta": 108.54}, "sites": [["Ca", "4a", 0, 0.004, 0], ["Sb", "4a", 0.013, 0.4553, 0.7748], ["F", "4a", 0.0238, 0.1218, 0.7555], ["F", "4a", 0.2315, 0.4982, 0.9798], ["F", "4a", 0.2614, 0.0775, 0.1513], ["F", "4a", 0.4438, 0.1604, 0.4586], ["F", "4a", 0.4496, 0.2149, 0.8578]], "relaxed_in": "r²SCAN", "starting_structure": "a calculated one from the Materials Project"}, "values": {"infrared_active_lines": 39, "strongest_line_cm-1": 363, "its_intensity_km_per_mol": 483, "total_intensity_km_per_mol": 2345, "highest_polar_longitudinal_frequency_cm-1": 557, "lines": [{"frequency_cm-1": 65, "symmetry": "A′ (⊥ b)", "relative_intensity": 0, "raman_active": true, "kinetic_energy": "F 71%, Sb 27%"}, {"frequency_cm-1": 214, "symmetry": "A″ (∥ b)", "relative_intensity": 76, "raman_active": true, "kinetic_energy": "F 76%, Sb 19%", "motion": "stretches Sb–F antisymmetrically"}, {"frequency_cm-1": 280, "symmetry": "A′ (⊥ b)", "relative_intensity": 27, "raman_active": true, "kinetic_energy": "F 77%, Ca 19%"}, {"frequency_cm-1": 304, "symmetry": "A′ (⊥ b)", "relative_intensity": 28, "raman_active": true, "kinetic_energy": "F 46%, Sb 28%, Ca 26%"}, {"frequency_cm-1": 363, "symmetry": "A′ (⊥ b)", "relative_intensity": 100, "raman_active": true, "kinetic_energy": "F 85%"}, {"frequency_cm-1": 380, "symmetry": "A′ (⊥ b)", "relative_intensity": 27, "raman_active": true, "kinetic_energy": "F 86%", "motion": "bends SbF₅ groups"}, {"frequency_cm-1": 415, "symmetry": "A′ (⊥ b)", "relative_intensity": 28, "raman_active": true, "kinetic_energy": "F 94%", "motion": "stretches Sb–F antisymmetrically"}, {"frequency_cm-1": 435, "symmetry": "A″ (∥ b)", "relative_intensity": 33, "raman_active": true, "kinetic_energy": "F 92%", "motion": "stretches Sb–F antisymmetrically"}, {"frequency_cm-1": 508, "symmetry": "A′ (⊥ b)", "relative_intensity": 30, "raman_active": true, "kinetic_energy": "F 92%", "motion": "stretches Sb–F symmetrically"}, {"frequency_cm-1": 540, "symmetry": "A″ (∥ b)", "relative_intensity": 0, "raman_active": true, "kinetic_energy": "F 85%", "motion": "stretches Sb–F"}], "all_absorbing_lines_cm-1": [65, 66, 68, 79, 81, 92, 105, 114, 117, 124, 134, 165, 172, 184, 191, 196, 204, 207, 214, 229, 244, 247, 248, 256, 268, 280, 298, 304, 324, 348, 363, 380, 396, 415, 427, 435, 462, 508, 540], "their_relative_intensities": [0, 0, 0, 0, 0, 3, 2, 3, 2, 0, 2, 2, 6, 3, 0, 17, 4, 17, 76, 1, 16, 18, 7, 2, 12, 27, 2, 28, 0, 1, 100, 27, 4, 28, 11, 33, 4, 30, 0]}, "ground_state": {"method": "r²SCAN", "program": "dft", "energy_above_hull_meV_per_atom": 61, "magnetic_order": "none"}, "notes_on_the_results": {"notes": ["The Born charges, as means over directions and each element's atoms, are 2.54 for Ca, 3.58 for Sb and −1.22 for F.", "The remaining notes are on the crystal's structure and ground state.", "The crystal's relaxation began in space group P1 with 14 atoms in the primitive cell, and ended within 0.03 Å of the higher symmetry of space group Cc.", "Another structure of this formula, one from the Materials Project in space group Cmcm, lies 51 meV per atom below the crystal."]}, "run_times": {"this_property": ["r²SCAN DFPT Γ-point phonons, permittivity and Born charges with their ground state (14 atoms, 48 k-points): 13 min on 16 vCPUs (AMD EPYC)."]}}